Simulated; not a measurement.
{"subject": "Diffusion of one Au adatom on bare anatase TiO₂(101)", "series": ["Adatoms on bare anatase TiO₂(101), in which the adatom changes", "Au adatoms on bare faces of compounds and semiconductors, in which the substrate changes"], "substrate": "The cell has Ti₄₈O₉₆ and one adatom, in 11.33 × 10.25 Å at 90°, and is 28.3 Å high. The slab was cut from the bulk crystal, with 4 corrugated layers, of which the lowest is held. Its back is bare. Its lattice constants are r²SCAN+rVV10's. The clean slab was relaxed in each semilocal method, also from one random shake, which found nothing lower by over 0.02 eV.", "method": {"r²SCAN+rVV10": "Plane-wave PAW in the DFT code, with a cutoff of 570 eV (the middle of a smooth one), 2 × 2 k-points shifted off Γ, Gaussian smearing of 0.01 eV extrapolated to zero, and a dipole correction. Spin is collinear, with a free moment. Each site and saddle is converged to 0.03 eV/Å on DFT's own forces, and each saddle's DFT curvature along its path is negative or nearly zero, unless a doubt says otherwise. Forces had an SCF tolerance of 1e-6 eV an atom, which is looser than the default. Each energy had the default, and the program's search for lower electronic states.", "rev-vdW-DF2": "Converged in the same way in the same cell, with a cutoff of 510 eV. Its points began at r²SCAN+rVV10's, and it had no search of its own for other sites or paths.", "PBEsol": "Converged in the same way in the same cell, with a cutoff of 510 eV. r²SCAN+rVV10's points didn't give its barriers, so it had a search of its own, from those paths.", "HSE06+D3(BJ)": "Single points on r²SCAN+rVV10's structures, at 510 eV, with the search for lower electronic states. D3 has its published weights, under which its coefficients can jump along a path, so the barriers are HSE06's without it. Only each route's highest saddle was repeated.", "search": "The learned potential PET-MAD-S v1.6.0 and then PET-OMat-S v1.0.0, corrected to this case's 197 r²SCAN+rVV10 points, proposed the structures. From 14 unlike places it found 4 sites and traced 10 paths between sites. Exchange with the surface's atoms isn't covered. Every energy here is DFT's, but which sites a saddle joins, and the stability of each point in other directions, rest on that corrected potential. Routes that stop at a minimum beneath the surface weren't sought.", "left_out": "The energies have no zero-point or thermal part, and no spin–orbit coupling. The cell is neutral, and the surface has no defects but those named."}, "known_errors": ["Against 87 measured barriers on flat faces, mostly of metals, r²SCAN+rVV10's median error is 26% (0.08 eV), more often too high than too low, which misses our mark of 20%. Between cases that share an adatom or a substrate and differ by over 0.1 eV, it has the right order in 169 of 186 pairs, with a mean error of 47% of the mean difference. The measurements have errors too, and those of different laboratories sometimes differ severalfold. Only 9 of them aren't on metals (Ge(001), Si(001), TiO2(110), graphene), and there the median error is 31% (0.09 eV), or 26% in PBEsol.", "Against 26 measured adsorption energies of metal atoms, nearly all on metals, r²SCAN+rVV10's median error is 26% (0.53 eV; always guessing the measured median gives 15%), and it binds too strongly in 21. That misses our mark of 10%.", "A harder search from other starts, begun on another potential, was made for 19 random cases of this sort (4 slower ones, on the less symmetric faces above all, had not ended, and may do worse). It changed 1 of 18 barriers by over 0.03 eV (+0.12 eV), and 3 more had a value in only one of the searches. Rearranged structures are only met by chance, and it met one over 0.1 eV below the usual search's lowest in 4 of those cases. In one its lowest site was 0.1 eV (3%) lower.", "Thicker or wider slabs of this sort weren't tried with an adatom."], "meanings": "An adsorption energy is from the clean slab and the free atom, and is negative where the atom binds. A barrier for hopping is the highest saddle on the lowest route that was found from the adatom's lowest site to a copy of it, less that site's energy. A structure counts as rearranged, and not as a site, if an atom of the slab has left its place, or if the adatom lies over 2 Å below where it would touch the slab from above (by covalent radii).", "doubts": ["Some of these results are doubtful; see the notes after them."], "energies_eV": {"barrier for hopping, in the easiest direction": {"r²SCAN+rVV10": 0.152, "rev-vdW-DF2": 0.115, "PBEsol": 0.277, "HSE06": 0.118}, "barrier for hopping, in any other direction": {"r²SCAN+rVV10": 0.203, "rev-vdW-DF2": 0.136, "PBEsol": 0.277, "HSE06": 0.158}, "adsorption energy": {"r²SCAN+rVV10": -0.803, "rev-vdW-DF2": -0.557, "PBEsol": -0.745, "HSE06+D3(BJ)": -0.612}}, "agreement_between_methods": ["The barrier for hopping spans 0.162 eV among these 4 methods, or 98% of their mean size.", "The adsorption energy spans 0.246 eV among these 4 methods, or 36% of their mean size.", "In rev-vdW-DF2 and HSE06 the saddle that is given here for another direction is the lower one, so there it gives the easiest direction's barrier.", "They agree on the sign of each energy that more than one of them gives."], "rates_per_second": {"about": "At 25, 100, 250 and 400 °C, for crossing one copy of that saddle from the site that its barrier counts from, by transition-state theory with no tunnelling or recrossing. Every method takes r²SCAN+rVV10's prefactors, which treat the adatom alone, on a held slab, as a quantum harmonic oscillator. The prefactors haven't been checked against measurements, and an error of 0.1 eV in a barrier changes a rate 49-fold at 25 °C and 5.6-fold at 400 °C.", "hopping, in the easiest direction": {"prefactor": "6.0e11, 6.0e11, 6.0e11, 6.0e11 (from vibrations of 0.6, 1.0 and 1.8 THz at the site, and 0.7 and 2.3 THz across the saddle)", "note": "The barrier is under 3 kT from 250 °C in rev-vdW-DF2 and HSE06, and from 400 °C in r²SCAN+rVV10. The motion is then no longer by separate hops, and the rate is only a scale.", "r²SCAN+rVV10": "1.6e9, 5.3e9, 2.1e10, 4.4e10", "rev-vdW-DF2": "6.9e9, 1.7e10, 4.7e10, 8.3e10", "PBEsol": "1.3e7, 1.1e8, 1.3e9, 5.1e9", "HSE06": "6.1e9, 1.5e10, 4.4e10, 7.9e10", "fastest_over_slowest": "5.5e2, 1.5e2, 36, 16"}, "hopping, in any other direction": {"prefactor": "8.0e11, 8.0e11, 8.0e11, 8.0e11 (from vibrations of 0.6, 1.0 and 1.8 THz at the site, and 0.5 and 2.4 THz across the saddle)", "note": "The barrier is under 3 kT from 400 °C in rev-vdW-DF2 and HSE06. The motion is then no longer by separate hops, and the rate is only a scale.", "r²SCAN+rVV10": "3.0e8, 1.5e9, 8.9e9, 2.4e10", "rev-vdW-DF2": "4.0e9, 1.2e10, 3.9e10, 7.7e10", "PBEsol": "1.7e7, 1.5e8, 1.7e9, 6.8e9", "HSE06": "1.7e9, 5.9e9, 2.4e10, 5.3e10", "fastest_over_slowest": "2.4e2, 80, 23, 11"}}, "routes_in_r²SCAN+rVV10": {"barrier for hopping, in the easiest direction": "The route runs along [010]. On the corrected potential the route has 3 moves, of 2.3, 3.8 and 2.3 Å, and advances by (-3.8, 0.0) Å.", "barrier for hopping, in any other direction": "The route runs across [010]. On the corrected potential the route has 3 moves, of 1.7, 1.7 and 2.3 Å, and advances by (1.9, -5.1) Å."}, "sites_and_saddles_in_r²SCAN+rVV10": {"lowest site": {"nearest_neighbours_A": "1 O at 2.63, 1 Ti at 2.85, 1 O at 2.86, 1 O at 2.92, 1 O at 3.02, 1 O at 3.23, 1 Ti at 3.29", "height_over_the_clean_slab's_outermost_atom_A": 1.33, "most_displaced_atom_of_the_slab": "O, by 0.12 Å", "adatom's_Bader_charge_e": 0.03, "adatom's_Hirshfeld_moment_muB": 0.73, "cell's_moment_muB": 1.0, "highest_filled_and_lowest_empty_level_at_the_sampled_k_points_from_the_vacuum_eV": {"r²SCAN+rVV10": [-6.07, -4.96], "HSE06+D3(BJ)": [-6.1, -4.44]}, "atoms_around_the_adatom_A": "Au 0.00 0.00 0.00; O -1.62 -1.57 -1.34; Ti 0.21 1.91 -2.10; O 0.21 -0.03 -2.85; O 2.05 -1.59 -1.35; O -1.70 1.42 -2.04; O 2.11 1.41 -2.00; Ti -1.68 -0.40 -2.81; Ti 2.09 -0.42 -2.79; O 0.20 3.53 -1.29"}, "saddle of the hop in the easiest direction": {"energy_over_the_lowest_site_eV": 0.152, "nearest_neighbours_A": "1 O at 2.28, 1 Ti at 3.08, 1 Ti at 3.09, 1 O at 3.21, 1 O at 3.31, 1 O at 3.32, 1 Ti at 3.35", "height_over_the_clean_slab's_outermost_atom_A": 1.45, "most_displaced_atom_of_the_slab": "O, by 0.18 Å", "adatom's_Bader_charge_e": -0.04, "adatom's_Hirshfeld_moment_muB": 0.76, "cell's_moment_muB": 1.0, "highest_filled_and_lowest_empty_level_at_the_sampled_k_points_from_the_vacuum_eV": {"r²SCAN+rVV10": [-5.95, -5.03], "HSE06+D3(BJ)": [-5.93, -4.59]}, "adatom's_rough_share_of_the_motion_along_the_path": 0.95, "atoms_around_the_adatom_A": "Au 0.00 0.00 0.00; O 0.01 0.24 -2.27; Ti -1.92 0.69 -2.30; Ti 1.94 0.69 -2.30; O 0.01 -2.86 -1.46; O -1.90 2.30 -1.44; O 1.91 2.30 -1.44; Ti 0.01 -1.68 -2.89; O -1.88 -1.28 -2.82; O 1.90 -1.28 -2.82"}, "saddle of the hop in another direction": {"energy_over_the_lowest_site_eV": 0.203, "nearest_neighbours_A": "1 O at 2.16, 1 O at 3.29, 1 Ti at 3.31, 1 O at 3.33, 1 Ti at 3.75", "height_over_the_clean_slab's_outermost_atom_A": 1.88, "most_displaced_atom_of_the_slab": "Ti, by 0.06 Å", "adatom's_Bader_charge_e": 0.02, "adatom's_Hirshfeld_moment_muB": 0.76, "cell's_moment_muB": 1.0, "highest_filled_and_lowest_empty_level_at_the_sampled_k_points_from_the_vacuum_eV": {"r²SCAN+rVV10": [-5.52, -5.24], "HSE06+D3(BJ)": [-5.4, -4.82]}, "adatom's_rough_share_of_the_motion_along_the_path": 0.96, "atoms_around_the_adatom_A": "Au 0.00 0.00 0.00; O 1.08 0.15 -1.87; O -2.70 0.13 -1.88; Ti 1.08 -1.48 -2.76; O -0.82 -1.97 -2.56; Ti 1.08 1.34 -3.33; O -0.81 1.70 -3.28; Ti -2.70 -1.46 -2.75; O 1.08 3.16 -2.55"}, "other site 1": {"energy_over_the_lowest_site_eV": 0.034, "nearest_neighbours_A": "1 O at 2.23, 1 Ti at 2.68", "height_over_the_clean_slab's_outermost_atom_A": 1.82, "most_displaced_atom_of_the_slab": "O, by 0.07 Å", "adatom's_Bader_charge_e": 0.02, "adatom's_Hirshfeld_moment_muB": 0.76, "cell's_moment_muB": 1.0, "highest_filled_and_lowest_empty_level_at_the_sampled_k_points_from_the_vacuum_eV": {"r²SCAN+rVV10": [-5.95, -4.85]}, "atoms_around_the_adatom_A": "Au 0.00 0.00 0.00; O 0.00 1.33 -1.79; Ti 0.00 -0.38 -2.65; O 1.90 -0.83 -2.51; O -1.91 -0.84 -2.51; O 0.00 -2.28 -3.22; Ti 0.00 2.46 -3.24"}}, "in_the_other_searches": {"PBEsol": {"lowest site": {"nearest_neighbours_A": "2 O at 2.05, 1 O at 2.64, 1 O at 2.65, 2 Ti at 2.97, 2 Ti at 3.06", "size_of_the_adatom's_moment_muB": 0.0}, "saddle of the easiest hop": {"nearest_neighbours_A": "1 O at 2.10, 1 Ti at 3.36", "size_of_the_adatom's_moment_muB": 0.67}}}, "clean_surface": {"band_edges_on_a_Γ_centred_2x2_mesh_from_the_vacuum_eV": {"r²SCAN+rVV10": [-7.74, -4.99], "HSE06+D3(BJ)": [-8.47, -4.58]}, "the_same_at_the_k_points_of_the_adatom's_runs,_which_can_miss_the_edges": {"r²SCAN+rVV10": [-7.77, -4.86], "HSE06+D3(BJ)": [-8.5, -4.44]}}, "free_atom": {"moment_muB": {"r²SCAN+rVV10": 1.0, "rev-vdW-DF2": 1.0, "PBEsol": 1.0, "HSE06+D3(BJ)": 1.0}}, "notes_on_the_results": {"doubts": ["The search in r²SCAN+rVV10 and PBEsol ended with a site or path that DFT hadn't converged and that might change a barrier."]}, "run_times": ["r²SCAN+rVV10 relaxation of a clean slab (144 atoms): 575 s on 16 vCPUs (Intel Xeon).", "search for sites and paths on the learned potential PET-MAD-S v1.6.0 (145 atoms): 506 s on 16 vCPUs (Intel Xeon).", "r²SCAN+rVV10 single points that steer the search in the DFT code, 17 runs (145 atoms): 85 to 1,257 s each on 16 vCPUs (AMD EPYC, AMD EPYC 9755, Intel Xeon, Intel Xeon Platinum 8488C).", "search for sites and paths on the learned potential PET-OMat-S v1.0.0, corrected to the DFT points so far, 22 runs (145 atoms): 1,789 to 14,819 s each on 16 vCPUs (AMD EPYC, Intel Xeon).", "r²SCAN+rVV10 points that settle a minimum, and its search for lower states, in the DFT code, 4 runs (145 atoms): 845 to 3,534 s each on 16 vCPUs (AMD EPYC, Intel Xeon).", "r²SCAN+rVV10 points that settle a saddle, and its search for lower states, in the DFT code, 6 runs (145 atoms): 445 to 3,351 s each on 16 vCPUs (Intel Xeon).", "r²SCAN+rVV10 points that settle a saddle, and its search for lower states, in the DFT code, 17 runs (145 atoms): 45 to 195 s each on one H100.", "r²SCAN+rVV10 points that settle a minimum, and its search for lower states, in the DFT code, 3 runs (145 atoms): 53 to 104 s each on one H100.", "r²SCAN+rVV10 single points that steer the search in the DFT code (145 atoms): 18 s on one H100.", "r²SCAN+rVV10 single point of a clean slab, with the search for lower states, in the DFT code (144 atoms): 631 s on 16 vCPUs (Intel Xeon).", "r²SCAN+rVV10 states of a free atom in the DFT code (1 atoms): 41 s on 8 vCPUs (AMD EPYC).", "r²SCAN+rVV10 single point of a clean slab, for its band edges, in the DFT code (144 atoms): 10 s on one H200.", "r²SCAN+rVV10 single points for the adatom's vibrations in the DFT code, 3 runs (145 atoms): 37 to 39 s each on one H100.", "rev-vdW-DF2 relaxation of a clean slab, 2 runs (144 atoms): 95 to 493 s each on 16 vCPUs (AMD EPYC 9755, Intel Xeon).", "rev-vdW-DF2 single point of a clean slab, with the search for lower states, in the DFT code (144 atoms): 409 s on 16 vCPUs (Intel Xeon).", "rev-vdW-DF2 states of a free atom in the DFT code (1 atoms): 26 s on 8 vCPUs (AMD EPYC).", "rev-vdW-DF2 points that settle a minimum, and its search for lower states, in the DFT code, 3 runs (145 atoms): 44 to 86 s each on one H100.", "rev-vdW-DF2 points that settle a saddle, and its search for lower states, in the DFT code, 3 runs (145 atoms): 64 to 93 s each on one H100.", "PBEsol relaxation of a clean slab, 2 runs (144 atoms): 51 to 389 s each on 16 vCPUs (AMD EPYC 9755).", "PBEsol single point of a clean slab, with the search for lower states, in the DFT code (144 atoms): 182 s on 16 vCPUs (Intel Xeon 6975P-C).", "PBEsol states of a free atom in the DFT code (1 atoms): 11 s on 8 vCPUs (AMD EPYC).", "PBEsol points that settle a minimum, and its search for lower states, in the DFT code, 5 runs (145 atoms): 35 to 64 s each on one H100.", "PBEsol points that settle a saddle, and its search for lower states, in the DFT code, 24 runs (145 atoms): 42 to 137 s each on one H100.", "PBEsol single points that steer the search in the DFT code, 21 runs (145 atoms): 12 to 23 s each on one H100.", "HSE06+D3(BJ) single point of a clean slab, with the search for lower states, in the DFT code (144 atoms): 79 s on one H100.", "HSE06+D3(BJ) states of a free atom in the DFT code (1 atoms): 36 s on 8 vCPUs (AMD EPYC).", "HSE06+D3(BJ) single point of a clean slab, for its band edges, in the DFT code (144 atoms): 15 s on one H100.", "HSE06+D3(BJ) single points, with the search for lower states, in the DFT code (145 atoms): 198 s on one H100."]}